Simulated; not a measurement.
{"formula": "C6H5HgN5S2", "space_group": "C2/c", "property": "orbital make-up of the electronic states", "method": {"name": "r²SCAN+rVV10, with Löwdin's projections of the states", "program": "our DFT code", "known_error": "In our tests on 61 crystals, our DFT code and VASP agreed within 0.05 eV on a centre and 1 point on a share nine times in ten, but another choice of orbitals often changes a share by 10 to 60% of itself, and typically moves a centre by 0.1 eV, or by 0.3 for an early metal's d and 0.7 for a metal's p."}, "notes": ["Our DFT code projects the states on free atoms' orbitals, made orthogonal by Löwdin's method, and our own script averages over energy, so counts and shares are approximate.", "A shell's centre is the mean energy of the middle 80% of its filled states, over all its element's atoms, and its marks are the means around their 10% and 90% points. Its count includes its share of the bonds, so a formally empty shell has one too.", "Energies are from the valence-band top, and states are counted down to −12 eV, or −17 for Hg 5d. A shell may have gaps between its marks, so its centre is a mean and needn't be a level. Weight in a distant band can pull a mark far out, and the centre too.", "The shares of the highest filled and the lowest empty state are means over any states that are degenerate with them. Those within 0.3 eV can differ, since a flatter band nearby can outweigh that state.", "These states are calculated without spin–orbit coupling, which would split Hg 5d.", "The remaining notes are on the crystal's structure and ground state.", "The gap in r²SCAN+rVV10 is typically 20 to 30% too narrow, by our tests."], "caution": "Some of these results are doubtful; see the notes after them.", "structure": {"cell": {"a": 25.074, "b": 5.992, "c": 17.543, "beta": 129.26}, "sites": [["Hg", "8f", 0.0741, 0.1525, 0.1585], ["C", "8f", -0.0026, 0.3075, 0.6172], ["C", "8f", 0.1193, 0.3323, 0.3695], ["C", "8f", 0.1508, 0.3534, 0.4683], ["C", "8f", 0.1521, 0.4286, 0.6632], ["C", "8f", 0.1753, -0.0003, 0.3988], ["C", "8f", 0.1948, 0.1812, 0.5291], ["N", "8f", 0.0152, 0.4923, 0.6405], ["N", "8f", 0.131, 0.1588, 0.3341], ["N", "8f", 0.1421, 0.2372, 0.6607], ["N", "8f", 0.1889, 0.1737, 0.8659], ["N", "8f", 0.207, 0.0059, 0.496], ["H", "8f", 0.0833, 0.4563, 0.3159], ["H", "8f", 0.1416, 0.4961, 0.4962], ["H", "8f", 0.1709, 0.1774, 0.7955], ["H", "8f", 0.2212, 0.183, 0.6076], ["H", "8f", 0.2259, 0.287, 0.9153], ["S", "8f", 0.0337, 0.0519, 0.9179], ["S", "8f", 0.1688, 0.3031, 0.1665]], "relaxed_in": "r²SCAN+rVV10", "starting_structure": "a measured one from the Crystallography Open Database"}, "values": {"filled_shells": {"Hg 5d": {"electrons_per_atom": 9.9, "centre_eV": -5.79, "lower_mark_eV": -7.0, "upper_mark_eV": -3.9}, "C 2p": {"electrons_per_atom": 2.4, "centre_eV": -4.96, "lower_mark_eV": -9.4, "upper_mark_eV": -2.0}, "N 2p": {"electrons_per_atom": 3.8, "centre_eV": -3.93, "lower_mark_eV": -8.9, "upper_mark_eV": -0.5}, "H 1s": {"electrons_per_atom": 0.6, "centre_eV": -6.58, "lower_mark_eV": -10.4, "upper_mark_eV": -3.6}, "S 3p": {"electrons_per_atom": 4.3, "centre_eV": -2.72, "lower_mark_eV": -7.0, "upper_mark_eV": -0.4}}, "shares_within_0.3_eV_of_the_valence_band_top_percent": {"N 2p": 57, "C 2p": 26, "S 3p": 12, "Hg 5d": 1, "the rest": 3}, "shares_within_0.3_eV_of_the_conduction_band_bottom_percent": {"S 3p": 17, "N 2p": 16, "C 2p": 11, "Hg 5d": 1, "H 1s": 1, "the rest": 55}, "shares_of_the_highest_filled_state_percent": {"N 2p": 58, "C 2p": 34, "S 3p": 4, "Hg 5d": 1, "the rest": 3}, "shares_of_the_lowest_empty_state_percent": {"S 3p": 17, "N 2p": 15, "C 2p": 10, "Hg 5d": 1, "H 1s": 1, "the rest": 56}}, "ground_state": {"method": "r²SCAN+rVV10", "program": "our DFT code", "energy_above_hull_meV_per_atom": 239, "magnetic_order": "none"}, "notes_on_the_results": {"notes": ["What a shell has below the lowest energy that is counted, as in the 2s bands of N, O and F, is left out, so its count can be short. That limit may run through a band here, so the marks and centres of H 1s may depend on it.", "The rest of the states lies in shells that aren't named, such as most elements' outer s, or in no orbital, as between the atoms. At the conduction-band bottom it is so large that the named shells are a poor description. Most metals' empty p shells aren't projected on, so their neighbours' counts and shares take in part of that weight.", "The remaining notes are on the crystal's structure and ground state.", "Its volume ends 5% smaller than in the measured structure from which it began. The calculation leaves out thermal and zero-point expansion."]}, "run_times": {"this_property": ["Our DFT code, r²SCAN+rVV10 single point with density of states (76 atoms, 5×5×5 k-mesh, 10×10×10 k-mesh for the density of states): 26 min on 16 vCPUs (Intel Xeon)."]}}